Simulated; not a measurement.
{"formula": "Li3AlMo2O6(AsO4)2", "space_group": "P-1", "property": "infrared spectrum", "method": {"name": "r²SCAN, from the harmonic vibrations at Γ and the Born charges", "program": "dft", "known_error": "In our tests of r²SCAN on 200 measured infrared and Raman lines of 41 crystals, half of the frequencies were within 1.6% and nine in ten within 7%, soft ones worst, but no intensity was compared with a measurement."}, "notes": ["By symmetry, the optical modes are 30Ag, seen in Raman spectra alone; and 33Au, seen in infrared spectra alone.", "Only a few kinds of bond are examined in naming a mode's motion, so it may also stretch others.", "The lines are at their harmonic, transverse frequencies. Stability away from Γ wasn't calculated. Intensities are areas, averaged over directions and for a mole of the formula as it's written. A relative one has the largest as 100, and is null where symmetry forbids the line. Only the main shares of the kinetic energy are given.", "The remaining notes are on the crystal's structure and ground state.", "In a wide-gap oxide of Ti, V, Nb, Ta, Mo or W, the gap in r²SCAN is typically 0 to 15% below the measured edge of absorption, by our tests."], "values": {"infrared_active_lines": 33, "strongest_line_cm-1": 693, "its_intensity_km_per_mol": 3156, "total_intensity_km_per_mol": 17783, "highest_polar_longitudinal_frequency_cm-1": 1001, "lines": [{"frequency_cm-1": 78, "symmetry": "Ag", "relative_intensity": null, "raman_active": true, "kinetic_energy": "O 52%, As 35%"}, {"frequency_cm-1": 107, "symmetry": "Au", "relative_intensity": 5, "raman_active": false, "kinetic_energy": "O 40%, Li 21%, Mo 19%"}, {"frequency_cm-1": 113, "symmetry": "Ag", "relative_intensity": null, "raman_active": true, "kinetic_energy": "O 48%, Mo 35%"}, {"frequency_cm-1": 120, "symmetry": "Au", "relative_intensity": 20, "raman_active": false, "kinetic_energy": "Li 55%, O 40%"}, {"frequency_cm-1": 132, "symmetry": "Ag", "relative_intensity": null, "raman_active": true, "kinetic_energy": "O 41%, Li 37%, As 21%"}, {"frequency_cm-1": 142, "symmetry": "Ag", "relative_intensity": null, "raman_active": true, "kinetic_energy": "O 46%, Mo 42%"}, {"frequency_cm-1": 145, "symmetry": "Au", "relative_intensity": 6, "raman_active": false, "kinetic_energy": "O 47%, Mo 28%"}, {"frequency_cm-1": 164, "symmetry": "Au", "relative_intensity": 2, "raman_active": false, "kinetic_energy": "O 66%, Li 17%"}, {"frequency_cm-1": 167, "symmetry": "Au", "relative_intensity": 5, "raman_active": false, "kinetic_energy": "Li 61%, O 27%"}, {"frequency_cm-1": 178, "symmetry": "Ag", "relative_intensity": null, "raman_active": true, "kinetic_energy": "O 45%, As 38%, Mo 15%"}, {"frequency_cm-1": 186, "symmetry": "Ag", "relative_intensity": null, "raman_active": true, "kinetic_energy": "O 44%, Mo 27%, Li 23%"}, {"frequency_cm-1": 186, "symmetry": "Au", "relative_intensity": 5, "raman_active": false, "kinetic_energy": "O 31%, As 28%, Mo 24%"}, {"frequency_cm-1": 193, "symmetry": "Ag", "relative_intensity": null, "raman_active": true, "kinetic_energy": "O 65%, Li 17%, Mo 17%"}, {"frequency_cm-1": 220, "symmetry": "Ag", "relative_intensity": null, "raman_active": true, "kinetic_energy": "O 44%, As 34%"}, {"frequency_cm-1": 227, "symmetry": "Au", "relative_intensity": 7, "raman_active": false, "kinetic_energy": "O 46%, Li 35%"}, {"frequency_cm-1": 232, "symmetry": "Ag", "relative_intensity": null, "raman_active": true, "kinetic_energy": "Mo 36%, O 35%, Li 20%"}, {"frequency_cm-1": 241, "symmetry": "Ag", "relative_intensity": null, "raman_active": true, "kinetic_energy": "O 73%"}, {"frequency_cm-1": 242, "symmetry": "Au", "relative_intensity": 4, "raman_active": false, "kinetic_energy": "O 58%, Li 17%"}, {"frequency_cm-1": 243, "symmetry": "Au", "relative_intensity": 4, "raman_active": false, "kinetic_energy": "O 56%, Li 24%"}, {"frequency_cm-1": 255, "symmetry": "Au", "relative_intensity": 35, "raman_active": false, "kinetic_energy": "O 81%"}, {"frequency_cm-1": 263, "symmetry": "Au", "relative_intensity": 21, "raman_active": false, "kinetic_energy": "O 45%, Li 40%"}, {"frequency_cm-1": 264, "symmetry": "Ag", "relative_intensity": null, "raman_active": true, "kinetic_energy": "Li 49%, O 28%, As 16%"}, {"frequency_cm-1": 290, "symmetry": "Ag", "relative_intensity": null, "raman_active": true, "kinetic_energy": "Li 68%, O 26%"}, {"frequency_cm-1": 297, "symmetry": "Ag", "relative_intensity": null, "raman_active": true, "kinetic_energy": "O 84%"}, {"frequency_cm-1": 297, "symmetry": "Au", "relative_intensity": 12, "raman_active": false, "kinetic_energy": "O 45%, Li 42%"}, {"frequency_cm-1": 313, "symmetry": "Au", "relative_intensity": 20, "raman_active": false, "kinetic_energy": "O 68%"}, {"frequency_cm-1": 318, "symmetry": "Ag", "relative_intensity": null, "raman_active": true, "kinetic_energy": "O 86%"}, {"frequency_cm-1": 328, "symmetry": "Au", "relative_intensity": 16, "raman_active": false, "kinetic_energy": "O 67%, Al 15%"}, {"frequency_cm-1": 340, "symmetry": "Au", "relative_intensity": 11, "raman_active": false, "kinetic_energy": "O 62%, Li 19%"}, {"frequency_cm-1": 341, "symmetry": "Ag", "relative_intensity": null, "raman_active": true, "kinetic_energy": "O 83%"}, {"frequency_cm-1": 352, "symmetry": "Ag", "relative_intensity": null, "raman_active": true, "kinetic_energy": "O 83%"}, {"frequency_cm-1": 355, "symmetry": "Au", "relative_intensity": 8, "raman_active": false, "kinetic_energy": "Li 88%"}, {"frequency_cm-1": 368, "symmetry": "Au", "relative_intensity": 20, "raman_active": false, "kinetic_energy": "O 57%, Al 21%"}, {"frequency_cm-1": 370, "symmetry": "Ag", "relative_intensity": null, "raman_active": true, "kinetic_energy": "O 85%"}, {"frequency_cm-1": 375, "symmetry": "Ag", "relative_intensity": null, "raman_active": true, "kinetic_energy": "O 79%"}, {"frequency_cm-1": 382, "symmetry": "Au", "relative_intensity": 9, "raman_active": false, "kinetic_energy": "O 65%, Al 26%"}, {"frequency_cm-1": 387, "symmetry": "Au", "relative_intensity": 20, "raman_active": false, "kinetic_energy": "Li 70%, Al 17%"}, {"frequency_cm-1": 403, "symmetry": "Au", "relative_intensity": 6, "raman_active": false, "kinetic_energy": "O 85%"}, {"frequency_cm-1": 425, "symmetry": "Au", "relative_intensity": 5, "raman_active": false, "kinetic_energy": "O 66%, Al 25%"}, {"frequency_cm-1": 465, "symmetry": "Au", "relative_intensity": 1, "raman_active": false, "kinetic_energy": "O 78%"}, {"frequency_cm-1": 465, "symmetry": "Ag", "relative_intensity": null, "raman_active": true, "kinetic_energy": "O 85%"}, {"frequency_cm-1": 473, "symmetry": "Ag", "relative_intensity": null, "raman_active": true, "kinetic_energy": "O 91%"}, {"frequency_cm-1": 487, "symmetry": "Ag", "relative_intensity": null, "raman_active": true, "kinetic_energy": "O 95%"}, {"frequency_cm-1": 493, "symmetry": "Au", "relative_intensity": 21, "raman_active": false, "kinetic_energy": "O 60%, Al 19%"}, {"frequency_cm-1": 499, "symmetry": "Ag", "relative_intensity": null, "raman_active": true, "kinetic_energy": "O 84%"}, {"frequency_cm-1": 516, "symmetry": "Ag", "relative_intensity": null, "raman_active": true, "kinetic_energy": "O 90%"}, {"frequency_cm-1": 518, "symmetry": "Au", "relative_intensity": 9, "raman_active": false, "kinetic_energy": "O 75%, Al 15%"}, {"frequency_cm-1": 540, "symmetry": "Au", "relative_intensity": 17, "raman_active": false, "kinetic_energy": "Al 49%, O 41%"}, {"frequency_cm-1": 553, "symmetry": "Au", "relative_intensity": 12, "raman_active": false, "kinetic_energy": "O 61%, Al 19%"}, {"frequency_cm-1": 693, "symmetry": "Au", "relative_intensity": 100, "raman_active": false, "kinetic_energy": "O 86%", "motion": "stretches As–O"}, {"frequency_cm-1": 727, "symmetry": "Ag", "relative_intensity": null, "raman_active": true, "kinetic_energy": "O 83%", "motion": "stretches As–O"}, {"frequency_cm-1": 746, "symmetry": "Ag", "relative_intensity": null, "raman_active": true, "kinetic_energy": "O 89%", "motion": "stretches Mo–O"}, {"frequency_cm-1": 776, "symmetry": "Au", "relative_intensity": 44, "raman_active": false, "kinetic_energy": "O 84%", "motion": "stretches Mo–O and As–O"}, {"frequency_cm-1": 807, "symmetry": "Ag", "relative_intensity": null, "raman_active": true, "kinetic_energy": "O 82%, As 16%", "motion": "stretches As–O"}, {"frequency_cm-1": 810, "symmetry": "Au", "relative_intensity": 25, "raman_active": false, "kinetic_energy": "O 84%, As 15%", "motion": "stretches As–O"}, {"frequency_cm-1": 826, "symmetry": "Ag", "relative_intensity": null, "raman_active": true, "kinetic_energy": "O 85%", "motion": "stretches As–O"}, {"frequency_cm-1": 836, "symmetry": "Au", "relative_intensity": 12, "raman_active": false, "kinetic_energy": "O 85%", "motion": "stretches As–O"}, {"frequency_cm-1": 865, "symmetry": "Ag", "relative_intensity": null, "raman_active": true, "kinetic_energy": "O 94%", "motion": "stretches As–O"}, {"frequency_cm-1": 870, "symmetry": "Au", "relative_intensity": 46, "raman_active": false, "kinetic_energy": "O 88%", "motion": "stretches Mo–O"}, {"frequency_cm-1": 906, "symmetry": "Au", "relative_intensity": 17, "raman_active": false, "kinetic_energy": "O 91%", "motion": "stretches As–O"}, {"frequency_cm-1": 946, "symmetry": "Ag", "relative_intensity": null, "raman_active": true, "kinetic_energy": "O 85%", "motion": "stretches Mo–O"}, {"frequency_cm-1": 960, "symmetry": "Au", "relative_intensity": 18, "raman_active": false, "kinetic_energy": "O 90%", "motion": "stretches Mo–O"}, {"frequency_cm-1": 966, "symmetry": "Ag", "relative_intensity": null, "raman_active": true, "kinetic_energy": "O 90%", "motion": "stretches Mo–O"}]}, "structure": {"cell": {"a": 5.182, "b": 5.42, "c": 9.443, "alpha": 96.63, "beta": 101.77, "gamma": 106.2}, "sites": [["Li", "1a", 0, 0, 0], ["Li", "2i", 0.1856, 0.8851, 0.319], ["Al", "1h", 0.5, 0.5, 0.5], ["Mo", "2i", 0.4973, 0.3372, 0.8536], ["As", "2i", 0.1531, 0.7269, 0.677], ["O", "2i", 0.128, 0.3043, 0.4579], ["O", "2i", 0.133, 0.4779, 0.7684], ["O", "2i", 0.1596, 0.0033, 0.7911], ["O", "2i", 0.2788, 0.8337, 0.0927], ["O", "2i", 0.3241, 0.337, 0.038], ["O", "2i", 0.4349, 0.7922, 0.6068], ["O", "2i", 0.4449, 0.638, 0.3245]], "relaxed_in": "r²SCAN", "starting_structure": "a measured one from the Crystallography Open Database"}, "ground_state": {"method": "r²SCAN", "program": "dft", "energy_above_hull_meV_per_atom": 2, "magnetic_order": "none"}, "notes_on_the_results": {"notes": ["The Born charges, as means over directions and each element's atoms, are 1.28 for Li, 3.83 for Al, 5.12 for Mo, 3.74 for As and −1.81 for O. A line's dipole needn't follow from the mean Born charges, since their principal values run from 0.87 to 1.69 for Li, from 2.82 to 4.97 for Al, from 3.47 to 6.83 for Mo, from 2.97 to 4.64 for As and from −3.76 to −0.75 for O."]}, "run_times": {"this_property": ["r²SCAN DFPT Γ-point phonons, permittivity and Born charges with their ground state (22 atoms, 40 k-points, further k-points of its own for the field's response): 49 s on 16 vCPUs (AMD EPYC)."]}}